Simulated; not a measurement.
{"formula": "La3IrAu", "space_group": "P-1", "property": "Mössbauer parameters", "of": {"nucleus": "193Ir"}, "method": {"name": "r²SCAN", "program": "dft", "known_error": "These runs use's own PAW data, which differ from the ground state's."}, "notes": ["Spin–orbit coupling is left out, which can move the gradients at and beside Ir and Au. In our tests it moved some heavy elements' by next to nothing, and Bi's in Bi₂Se₃ by over half."], "caution": "The crystal's structure or ground state is in some doubt; see the notes after the results.", "structure": {"cell": {"a": 5.771, "b": 7.368, "c": 7.97, "alpha": 69.98, "beta": 79.53, "gamma": 68.02}, "sites": [["La", "2i", 0.0436, 0.1196, 0.167], ["La", "2i", 0.357, 0.2091, 0.6878], ["La", "2i", 0.3625, 0.4563, 0.2269], ["Ir", "2i", 0.4179, 0.8312, 0.9754], ["Au", "2i", 0.1368, 0.6963, 0.5182]], "relaxed_in": "r²SCAN", "starting_structure": "a calculated one from the Alexandria database"}, "values": {"sites": {"Ir": {"isomer_shift_mm_per_s": 2.98, "quadrupole_splitting_mm_per_s": -2.23, "Vzz_1e21_V_per_m2": -13.7, "asymmetry": 0.61, "Vzz_axis": "at 67° to its shortest bond (to La)"}}}, "ground_state": {"method": "r²SCAN", "program": "dft", "energy_above_hull_meV_per_atom": 61, "magnetic_order": "none"}, "notes_on_the_results": {"notes": ["The parameters are for atoms at rest. Velocities are for the γ ray of 73 keV. The splitting has the sign of eQVzz, for the ground level's tabulated quadrupole moment Q of +751 mb (Stone, IAEA, INDC(NDS)-0833, 2021).", "By Löwdin's projections in the DFT code, Ir's d orbitals hold 8.04 electrons, and dxy + dx²−y² − (dxz + dyz)/2 − dz² is +0.02, with z along the axis of Vzz. These counts move charge from anions to cations, so they compare only between sites with like neighbours, and to about 0.03 electron. A positive imbalance makes Vzz more positive, but uneven p orbitals, which aren't counted, often outweigh it.", "The isomer shift is against Ir metal, from the density at the nucleus by a straight line that is fitted to the measured shifts of 7 sites. So few sites make the known error itself unsure, and five of them are complex ions, which we calculated in salts of our own choice.", "The remaining notes are on the crystal's structure and ground state.", "Another structure of this formula, one built by analogy with a form of La₃IrSb, in space group Pnma, lies 53 meV per atom below the crystal."]}, "run_times": {"this_property": ["r²SCAN single point with electric field gradients (10 atoms, 1,386 k-points): 1.9 min on 16 vCPUs (Intel Xeon).", "r²SCAN single point with electric field gradients on a coarser k-mesh as a check (10 atoms, 693 k-points): 2.9 min on 16 vCPUs (Intel Xeon).", "r²SCAN single point (10 atoms, 336 k-points): 39 s on 16 vCPUs (Intel Xeon).", "Together these used 87 vCPU-minutes."]}}